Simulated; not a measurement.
{"formula": "Cu2VO3(PO4)", "space_group": "Cm", "property": "magnetic ground state among collinear orders", "method": {"name": "r²SCAN+U (U = 3 eV on Cu and 1 eV on V)", "program": "dft", "known_error": "It can choose the wrong order, or give one to a crystal that really has none, and on three antiferromagnets of divalent Cu in our tests, r²SCAN with a U made the strongest coupling 1.3 to 1.9 times the measured one. Its competing phases and elements may have used one too. Put on one zero, their energies agreed within 0.13 meV per atom in nine of ten, but about one magnetic run in fifty ended in another state."}, "notes": ["The moments are spins alone, and a site's is that within a sphere whose radius is about 0.4 of its atom's shortest bond.", "A label such as O4 counts that element's sites, in the structure's order.", "In our tests on ten oxides and oxychlorides of divalent Cu, the gap in r²SCAN with a U missed measured ones by 0.4 eV on average, and was from 1.0 too narrow to 0.4 too wide."], "caution": "Some of these results are doubtful; see the notes after them.", "structure": {"cell": {"a": 7.196, "b": 8.136, "c": 4.819, "beta": 111.37}, "sites": [["Cu", "4b", 0, 0.1844, 0], ["V", "2a", 0.3041, 0, 0.599], ["P", "2a", 0.7054, 0, 0.4124], ["O", "2a", 0.1121, 0, 0.2553], ["O", "2a", 0.5271, 0, 0.5253], ["O", "2a", 0.895, 0, 0.7033], ["O", "4b", 0.1982, 0.3442, 0.2354], ["O", "4b", 0.2937, 0.1659, 0.7965]], "relaxed_in": "r²SCAN+U (U = 3 eV on Cu and 1 eV on V)", "starting_structure": "a calculated one from the Open Quantum Materials Database"}, "values": {"magnetic_order": "antiferromagnetic", "kind_of_order_is_decided_in_this_method": true, "net_moment_μB_per_formula_unit": 0.0, "site_moments_μB": {"Cu": [0.73, -0.73], "O4": [0.04, -0.04], "O5": [0.04, -0.04]}, "list_of_orders": [{"order": "the ground state's order (spins opposed in all of the Cu–Cu pairs at 3.00 Å, all at 3.75 Å and all at 4.82 Å)", "energy_meV_per_magnetic_atom": -4.4}, {"order": "spins opposed in all of the Cu–Cu pairs at 3.00 Å, none at 3.75 Å and none at 4.82 Å", "energy_meV_per_magnetic_atom": -4.3}, {"order": "spins opposed in none of the Cu–Cu pairs at 3.00 Å, all at 3.75 Å and none at 4.82 Å", "energy_meV_per_magnetic_atom": -3.7}, {"order": "spins opposed in none of the Cu–Cu pairs at 3.00 Å, none at 3.75 Å and all at 4.82 Å", "energy_meV_per_magnetic_atom": -3.4}, {"order": "parallel spins", "energy_meV_per_magnetic_atom": 0}]}, "ground_state": {"method": "r²SCAN+U", "program": "dft", "energy_above_hull_meV_per_atom": 12}, "notes_on_the_results": {"notes": ["By their coarse meshes of k-points, the list's energies can be several meV off.", "The crystal's relaxation moved far from the starting structure.", "Spins are opposed in all of the Cu–Cu pairs at 3.00 Å and in all at 3.75 Å.", "This is the lowest state found from 15 collinear starts. The list's distances and energies, per Cu, are from rougher runs with fewer k-points, on the structure relaxed from parallel spins. With the full k-points, and relaxed only where that promised a gain, this state lies 4.4 meV per Cu below parallel spins. Relaxing this order promised next to no gain, so its structure is the one to which the parallel start relaxed. The list leaves out further states, from −1.2 up.", "The electrons with a U may settle in several states, and this is the lowest that a search found in this cell."]}}